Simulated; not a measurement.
{"formula": "MnPt", "space_group": "P4/mmm", "property": "dilute substitutional solute", "of": {"solute": "Ca"}, "method": {"name": "r²SCAN supercell, relaxed in a fixed cell and corrected for its strain", "program": "dft", "known_error": "In pure non-magnetic metals, plain r²SCAN missed 22 measured heats of solution by 0.13 eV on average and up to 0.5, 32 changes of volume by 0.6 Å³ and up to 3.8, with transition metals' the worst, and 18 bindings with a vacancy by 0.07 eV and up to 0.2, and all three heats at saturation were 0.3 to 0.7 eV too high; no compound was checked; no magnet was checked in this functional."}, "notes": ["One atom of Ca took the place of one of Mn or Pt in an antiferromagnetic supercell of 48 atoms that repeats every 9.3 Å, and the atoms were relaxed in the fixed cell. Each of two unlike sites was calculated.", "No site between the atoms was calculated. Each relaxation kept its starting symmetry, so a lower form with less would have been missed. Zero-point motion and the entropy of vibrations are left out.", "The values leave out spin–orbit coupling.", "The remaining notes are on the crystal's structure and ground state.", "r²SCAN can give a metal moments that are too large, or that the real one lacks, and can choose the wrong order.", "r²SCAN's large moments on Mn made several metals' volumes over 5% too large in our tests."], "caution": "Some of these results are doubtful; see the notes after them.", "values": {"replaces": "Mn", "heat_of_solution_from_its_element_eV": -0.32, "chemical_potential_of_the_replaced_atom_for_that_heat_from_its_element_eV": -1.23, "heat_of_solution_at_saturation_eV": 1.46, "change_of_volume_Å3_per_solute_atom": 10.0}, "structure": {"cell": {"a": 2.834, "c": 3.659}, "sites": [["Mn", "1a", 0, 0, 0], ["Pt", "1d", 0.5, 0.5, 0.5]], "relaxed_in": "r²SCAN", "starting_structure": "a measured one from the Crystallography Open Database"}, "ground_state": {"method": "r²SCAN", "program": "dft", "energy_above_hull_meV_per_atom": 0, "magnetic_order": "antiferromagnetic"}, "notes_on_the_results": {"notes": ["Its heat of solution on Mn is −0.32 eV, counted from fcc Ca (space group Fm-3m), so dissolving it gives off heat. That is for the growth of the host that favours the solute most, with a chemical potential, counted from the element at 0 K, of −1.23 eV for Mn, in equilibrium with solid Mn₃Pt₅ (structure by analogy). It would be 1.76 eV on Pt, in the growth that favours each. At saturation the heat on Mn is 1.46 eV, with chemical potentials, counted from the elements at 0 K, of −0.75 eV for Ca and −0.20 eV for Mn, in equilibrium with solid Ca₂MnPt₃ (structure by analogy). The higher that is, the less dissolves.", "Relaxing moves the nearest atoms: 8 Pt by 0.08 Å outwards on average; 4 Mn by 0.06 Å outwards on average. By the cell's stress and the host's bulk modulus, each atom of Ca would swell the crystal by 10.0 Å³, or 68% of a mean atom's volume. For the fixed cell's strain, 0.05 eV has been taken off its energy there. For so large a misfit, larger cells changed the heats by up to 0.2 eV in our tests. The Ca has next to no moment."]}, "run_times": {"this_property": ["Choice of a supercell: 3 s on 16 vCPUs (Intel Xeon).", "r²SCAN single point, 3 runs (4 atoms, 2,592 k-points, spin-polarised): 36 to 39 s each on 4 vCPUs (AMD EPYC), summing to 1.9 min.", "r²SCAN single point, 2 runs (48 atoms, 216 k-points, spin-polarised): 6.0 to 9.1 min each on 16 vCPUs (Intel Xeon).", "r²SCAN relaxation in a fixed cell, 4 runs (48 atoms, 3×3×3 k-mesh, spin-polarised): from 69 s (4 steps) to 92 s (5 steps) on 16 vCPUs (AMD EPYC), summing to 5.2 min.", "Together these used 5.5 vCPU-hours.", "Its runs, timed or not, include those on the perfect crystal, but not any shared ones behind its elements' energies and its competing phases."]}}